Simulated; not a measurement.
{"formula": "CaMgAuGa", "space_group": "Amm2", "property": "Mössbauer parameters", "of": {"nucleus": "197Au"}, "method": {"name": "r²SCAN", "program": "dft", "known_error": "Those of linear gold(I) were 11 to 38% too small, and those of square-planar gold(III) up to 1.9 mm/s off, most of all where the measured one is near zero."}, "notes": ["Spin–orbit coupling is left out, which can move the gradients at and beside Au. In our tests it moved some heavy elements' by next to nothing, and Bi's in Bi₂Se₃ by over half.", "Where the asymmetry is near 1, the signs and Vzz's axis say little.", "The line was fitted to shifts from −1.47 to +2.45 mm/s, so one outside that range may be further off."], "structure": {"cell": {"a": 7.571, "b": 4.389, "c": 10.345}, "sites": [["Ca", "2a", 0, 0, 0], ["Ca", "2b", 0.5, 0, 0.1361], ["Mg", "4c", 0.1999, 0, 0.717], ["Au", "2a", 0, 0, 0.2887], ["Au", "2b", 0.5, 0, 0.8548], ["Ga", "4c", 0.309, 0, 0.4267]], "relaxed_in": "r²SCAN", "starting_structure": "a calculated one from the Open Quantum Materials Database"}, "values": {"sites": {"Au1": {"isomer_shift_mm_per_s": null, "quadrupole_splitting_mm_per_s": 1.6, "Vzz_1e21_V_per_m2": 14.3, "asymmetry": 0.59, "Vzz_axis": "along c (towards a neighbouring Ca)"}, "Au2": {"isomer_shift_mm_per_s": null, "quadrupole_splitting_mm_per_s": -2.37, "Vzz_1e21_V_per_m2": -19.8, "asymmetry": 0.9, "Vzz_axis": "along b"}}}, "ground_state": {"method": "r²SCAN", "program": "dft", "energy_above_hull_meV_per_atom": 65, "magnetic_order": "none"}, "notes_on_the_results": {"notes": ["The parameters are for atoms at rest. Velocities are for the γ ray of 77.3 keV. The splitting has the sign of eQVzz, for the ground level's tabulated quadrupole moment Q of +547 mb (Stone, IAEA, INDC(NDS)-0833, 2021). A site's number counts its element's sites in the structure's order.", "At Au1 the isomer shift comes out as +5.47 mm/s.", "At Au2 the isomer shift comes out as +5.01 mm/s.", "By Löwdin's projections in the DFT code, Au1's d orbitals hold 9.69 electrons, and dxy + dx²−y² − (dxz + dyz)/2 − dz² is +0.01, with z along the axis of Vzz; Au2's d orbitals hold 9.61 electrons, and dxy + dx²−y² − (dxz + dyz)/2 − dz² is +0.06, with z along the axis of Vzz. These counts move charge from anions to cations, so they compare only between sites with like neighbours, and to about 0.03 electron. A positive imbalance makes Vzz more positive, but uneven p orbitals, which aren't counted, often outweigh it.", "The isomer shift is against a source in Pt, from the density at the nucleus by a straight line that is fitted to the measured shifts of 12 sites. It misses those by nearly a fifth of their range, so the shift isn't given as a value."]}, "run_times": {"this_property": ["r²SCAN single point with electric field gradients (8 atoms, 2,240 k-points): 2.1 min on 4 vCPUs (Intel Xeon).", "r²SCAN single point with electric field gradients on a coarser k-mesh as a check (8 atoms, 1,080 k-points): 71 s on 4 vCPUs (Intel Xeon).", "r²SCAN single point (8 atoms, 540 k-points): 37 s on 4 vCPUs (Intel Xeon).", "Together these used 15 vCPU-minutes."]}}